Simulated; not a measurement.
{"formula": "VRu3", "space_group": "Pmm2", "property": "orbital make-up of the electronic states", "method": {"name": "r²SCAN, with Löwdin's projections of the states", "program": "our DFT code", "known_error": "In our tests on 61 crystals, our DFT code and VASP agreed within 0.05 eV on a centre and 1 point on a share nine times in ten, but another choice of orbitals often changes a share by 10 to 60% of itself, and typically moves a centre by 0.1 eV, or by 0.3 for an early metal's d and 0.7 for a metal's p."}, "notes": ["Our DFT code projects the states on free atoms' orbitals, made orthogonal by Löwdin's method, and our own script averages over energy, so counts and shares are approximate.", "A shell's centre is the mean energy of the middle 80% of its filled states, over all its element's atoms, and its marks are the means around their 10% and 90% points. Its count includes its share of the bonds, so a formally empty shell has one too.", "Energies are from the Fermi level, and states are counted down to −12 eV, or −17 for V 3d. A shell may have gaps between its marks, so its centre is a mean and needn't be a level. Weight in a distant band can pull a mark far out, and the centre too.", "Densities of states are of both spins, and are converged to about 5%, except beside narrow peaks and in dips. Those at the Fermi level are averaged over about 0.1 eV, so beside a steep edge they take in its tail.", "The rest of the states lies in shells that aren't named, such as most elements' outer s, or in no orbital, as between the atoms. Most metals' empty p shells aren't projected on, so their neighbours' counts and shares take in part of that weight."], "caution": "The crystal's structure or ground state is in some doubt; see the notes after the results.", "structure": {"cell": {"a": 2.755, "b": 4.239, "c": 4.603}, "sites": [["V", "1a", 0, 0, 0], ["Ru", "1b", 0, 0.5, 0.3576], ["Ru", "1c", 0.5, 0, 0.5092], ["Ru", "1d", 0.5, 0.5, 0.8724]], "relaxed_in": "r²SCAN", "starting_structure": "a calculated one from the Alexandria database"}, "values": {"filled_shells": {"V 3d": {"electrons_per_atom": 3.8, "centre_eV": -2.0, "lower_mark_eV": -4.7, "upper_mark_eV": -0.3}, "Ru 4d": {"electrons_per_atom": 7.2, "centre_eV": -3.01, "lower_mark_eV": -5.3, "upper_mark_eV": -0.8}}, "states_at_the_fermi_level_per_eV_per_atom": 0.89, "mean_states_per_eV_per_atom_in_ranges_from_the_fermi_level": {"−1.5 to 0 eV": 1.19, "−0.3 to 0 eV": 0.89, "0 to 0.3 eV": 0.98, "0 to 1.5 eV": 0.89}, "shares_at_the_fermi_level_percent": {"Ru 4d": 59, "V 3d": 30, "the rest": 11}, "states_at_the_fermi_level_per_eV_per_atom_of_its_element": {"V 3d": 1.07, "Ru 4d": 0.7}}, "ground_state": {"method": "r²SCAN", "program": "our DFT code", "energy_above_hull_meV_per_atom": 90, "magnetic_order": "none"}, "notes_on_the_results": {"notes": ["Within 1.5 eV of the Fermi level the density of states, per eV and atom and averaged over about 0.1 eV, is highest (1.42) at −0.45 eV. Within 1.5 eV of the Fermi level it is lowest (0.77) at +0.45 eV.", "The remaining notes are on the crystal's structure and ground state.", "Another structure of this formula, one from the Materials Project in space group P6_3/mmc, lies 19 meV per atom below the crystal."]}, "run_times": {"this_property": ["Our DFT code, r²SCAN single point with density of states (4 atoms, 936 k-points, 5,376-point k-mesh for the density of states): 95 s on 4 vCPUs (Intel Xeon)."]}}